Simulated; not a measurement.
{"formula": "Sc2Pt9In", "space_group": "P4/mmm", "property": "orbital make-up of the electronic states", "method": {"name": "r²SCAN, with Löwdin's projections of the states", "program": "our DFT code", "known_error": "In our tests on 61 crystals, our DFT code and VASP agreed within 0.05 eV on a centre and 1 point on a share nine times in ten, but another choice of orbitals often changes a share by 10 to 60% of itself, and typically moves a centre by 0.1 eV, or by 0.3 for an early metal's d and 0.7 for a metal's p."}, "notes": ["Our DFT code projects the states on free atoms' orbitals, made orthogonal by Löwdin's method, and our own script averages over energy, so counts and shares are approximate.", "A shell's centre is the mean energy of the middle 80% of its filled states, over all its element's atoms, and its marks are the means around their 10% and 90% points. Its count includes its share of the bonds, so a formally empty shell has one too.", "Energies are from the Fermi level, and states are counted down to −12 eV, or −17 for Sc 3d, In 5s and In 5p. A shell may have gaps between its marks, so its centre is a mean and needn't be a level. Weight in a distant band can pull a mark far out, and the centre too.", "Densities of states are of both spins, and are converged to about 5%, except beside narrow peaks and in dips. Those at the Fermi level are averaged over about 0.1 eV, so beside a steep edge they take in its tail.", "The rest of the states lies in shells that aren't named, such as most elements' outer s, or in no orbital, as between the atoms. Most metals' empty p shells aren't projected on, so their neighbours' counts and shares take in part of that weight.", "The d shell of Sc is wide enough to take in part of the neighbours' states, so its weight in the filled states and at the Fermi level can be too high.", "These states are calculated without spin–orbit coupling, which would split In 5p and Pt 5d."], "structure": {"cell": {"a": 3.989, "c": 11.984}, "sites": [["Sc", "2g", 0, 0, 0.3335], ["Pt", "1c", 0.5, 0.5, 0], ["Pt", "2e", 0, 0.5, 0.5], ["Pt", "2h", 0.5, 0.5, 0.3345], ["Pt", "4i", 0, 0.5, 0.1704], ["In", "1a", 0, 0, 0]], "relaxed_in": "r²SCAN", "starting_structure": "a calculated one from the Alexandria database"}, "values": {"filled_shells": {"Sc 3d": {"electrons_per_atom": 1.8, "centre_eV": -3.08, "lower_mark_eV": -5.8, "upper_mark_eV": -0.6}, "Pt 5d": {"electrons_per_atom": 9.0, "centre_eV": -3.3, "lower_mark_eV": -5.5, "upper_mark_eV": -1.1}, "In 5s": {"electrons_per_atom": 1.2, "centre_eV": -6.15, "lower_mark_eV": -9.2, "upper_mark_eV": -0.7}, "In 5p": {"electrons_per_atom": 2.1, "centre_eV": -4.69, "lower_mark_eV": -7.5, "upper_mark_eV": -1.2}}, "states_at_the_fermi_level_per_eV_per_atom": 0.73, "mean_states_per_eV_per_atom_in_ranges_from_the_fermi_level": {"−1.5 to 0 eV": 0.82, "−0.3 to 0 eV": 0.8, "0 to 0.3 eV": 0.54, "0 to 1.5 eV": 0.21}, "shares_at_the_fermi_level_percent": {"Pt 5d": 83, "Sc 3d": 5, "In 5p": 1, "In 5s": 1, "the rest": 10}, "states_at_the_fermi_level_per_eV_per_atom_of_its_element": {"Sc 3d": 0.21, "Pt 5d": 0.81, "In 5s": 0.11, "In 5p": 0.11}}, "ground_state": {"method": "r²SCAN", "program": "our DFT code", "energy_above_hull_meV_per_atom": 3, "magnetic_order": "none"}, "notes_on_the_results": {"notes": ["Within 1.5 eV of the Fermi level the density of states, per eV and atom and averaged over about 0.1 eV, is highest (1.11) at the lower end of that range. Within 1.5 eV of the Fermi level it is lowest (0.076) at +1.05 eV."]}, "run_times": {"this_property": ["Our DFT code, r²SCAN single point with density of states (12 atoms, 243 k-points, 1,734-point k-mesh for the density of states): 28 s on 16 vCPUs (AMD EPYC)."]}}